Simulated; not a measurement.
{"formula": "Fe3Rh4In", "space_group": "P4/mmm", "property": "Bader charges", "method": {"name": "r²SCAN, with Bader's analysis of the density", "program": "our DFT code", "known_error": "In our tests on over 100 crystals, our DFT code's and VASP's mean charges of an element differed by 0.01 e in the median, and by about 0.3 e at most, in perchlorates, where our DFT code's match a calculation with all the electrons."}, "notes": ["Sites are numbered by element in the order of the structure's list, and are given only where an element's atoms differ by 0.05 e or more.", "A Bader charge is not an oxidation state: in a salt it's usually smaller, and in an alloy it also counts how the atoms share the space.", "Our own script averages the atoms' charges, and gives any maximum of the density on a bond between two like atoms of a non-metal or metalloid to those atoms.", "Electrons between the atoms, as in an electride, count as an atom's unless the density has a maximum there.", "The remaining notes are on the crystal's structure and ground state.", "r²SCAN puts the magnetic metals Cr, Fe and Co too low in energy beside many of their compounds, so one that has been made can seem unstable, most of all where that element is among its competing phases.", "r²SCAN can give a metal moments that are too large, or that the real one lacks, and can choose the wrong order."], "caution": "The crystal's structure or ground state is in some doubt; see the notes after the results.", "structure": {"cell": {"a": 4.309, "c": 6.122}, "sites": [["Fe", "1a", 0, 0, 0], ["Fe", "1b", 0, 0, 0.5], ["Fe", "1c", 0.5, 0.5, 0], ["Rh", "4i", 0, 0.5, 0.2354], ["In", "1d", 0.5, 0.5, 0.5]], "relaxed_in": "r²SCAN", "starting_structure": "a calculated one from the Alexandria database"}, "values": {"mean_charges_e": {"Fe": 0.69, "Rh": -0.67, "In": 0.62}, "charges_of_unlike_sites_e": {"Fe1": 0.7, "Fe2": 0.65, "Fe3": 0.73}, "mean_basin_volumes_Å3": {"Fe": 10.6, "Rh": 16.9, "In": 14.1}}, "ground_state": {"method": "r²SCAN", "program": "our DFT code", "energy_above_hull_meV_per_atom": 18, "magnetic_order": "ferromagnetic"}, "notes_on_the_results": {"notes": ["The remaining notes are on the crystal's structure and ground state.", "The ground state leaves out spin–orbit coupling, which is strong on Rh, and can change or remove the moments, and with them the order and any gap."]}, "run_times": {"this_property": ["Our DFT code, r²SCAN single point with Bader charges (8 atoms, 768 k-points, spin-polarised): 72 s on 4 vCPUs (AMD EPYC)."]}}